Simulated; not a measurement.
{"formula": "NiSe2", "space_group": "Pa-3", "property": "an error bar on a formation energy", "method": {"name": "BEEF-vdW's ensemble, starting from the crystal as relaxed in r²SCAN", "program": "VASP 6.6.1", "settings": {"compare": "elements"}, "run_in": "BEEF-vdW", "as_run": ["Energies in BEEF-vdW, by VASP. Each spread is one standard deviation over its ensemble of functionals, with the structures and densities held.", "The crystal was relaxed again in BEEF-vdW, from its ground state's magnetic order, and its volume fell by 0.7% and it lost its moments."], "by_quantity": ["formation energy: BEEF-vdW, with its ensemble's spread"], "in_general": "The crystal, its elements and competing phases are relaxed in BEEF-vdW, which has an ensemble of variants (Wellendorff et al., 2012). All variants are GGAs with the same dispersion, so their spread misses shared errors. Of our 124 nonmagnetic compounds, 65% had a measured enthalpy within one spread. BEEF-vdW's formation enthalpies averaged 0.18 eV per atom too shallow for insulators, 0.12 for carbides, nitrides and borides, and about right for intermetallics. VASP gives the energies, their parts, forces and stresses, and ASE makes the ensemble's members from the parts. Our own scripts step the structures to their minima, take differences between phases, and work out the members' spread and shares."}, "notes": ["Energies in BEEF-vdW, by VASP. Each spread is one standard deviation over its ensemble of functionals, with the structures and densities held.", "It wasn't set against any competing phase.", "All the ensemble's functionals are GGAs, so its spread leaves out what a U or exact exchange would do to d or f electrons with moments. Our 124 test compounds had no moments."], "values": {"formation_energy_in_BEEF-vdW_in_eV_per_atom": -0.183, "spread_of_the_formation_energy_over_BEEF-vdW's_ensemble_in_eV_per_atom": 0.09}, "structure": {"cell": {"a": 6.034}, "sites": [["Ni", "4a", 0, 0, 0], ["Se", "8c", 0.3861, 0.3861, 0.3861]], "relaxed_in": "r²SCAN", "starting_structure": "a measured one from the Crystallography Open Database"}, "notes_on_the_results": {"notes": ["The crystal was relaxed again in BEEF-vdW, from its ground state's magnetic order, and its volume fell by 0.7% and it lost its moments.", "Formation energy: −0.183 eV per atom, with a spread of 0.090, from ferromagnetic fcc Ni (space group Fm-3m) and trigonal Se (space group P3_121)."], "on_the_method": {"uncertainty_of_the_calculation": {"formation energy": "0.09 eV per atom"}}}, "run_times": {"this_calculation": ["VASP, BEEF-vdW single point, 3 runs (24 atoms, spin-polarised): from 1.7 min (18 k-points, light settings) to 16 min (100 k-points) on 32 vCPUs, summing to 33 min.", "The learned potential PET-OMat, finite-difference Hessian to precondition DFT's relaxation, 4 runs (24 atoms): 9 to 12 s each on 4 vCPUs (AMD EPYC), summing to 43 s.", "VASP, BEEF-vdW relaxation, 4 runs (24 atoms): from 14 min (48 k-points, 4 steps) to 93 min (48 k-points, spin-polarised, 9 steps) on 32 vCPUs, summing to 3.3 h.", "VASP, BEEF-vdW single point with its error ensemble (24 atoms, 100 k-points): 5.4 min on 32 vCPUs (AMD EPYC).", "VASP, BEEF-vdW single point with its error ensemble, 2 runs: 14 s (3 atoms, 288 k-points) and 40 s (1 atom, 21×21×21 k-mesh, spin-polarised) on 16 vCPUs (AMD EPYC).", "Together these used 127 vCPU-hours."]}}